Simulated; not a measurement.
{"formula": "Mg3MoH6", "space_group": "R-3", "property": "electric field gradients and quadrupole couplings", "method": {"name": "r²SCAN", "program": "dft", "known_error": "In our tests on 74 crystals, 83 quadrupole couplings of various elements lay typically 10% from the measured ones, and within 25% four times in five, though small ones can be far off."}, "notes": ["The gradients are for atoms at rest. Vzz is the tensor's principal value of largest size. A coupling is the size of eQVzz/h, for the isotope's tabulated quadrupole moment Q (Stone, IAEA, INDC(NDS)-0833, 2021). A site's number counts its element's sites in the structure's order.", "Our tests had no ²H.", "The remaining notes are on the crystal's structure and ground state.", "The gap in r²SCAN is typically 20 to 30% too narrow, by our tests."], "values": {"sites": {"Mg": {"Vzz_1e21_V_per_m2": -1.36, "asymmetry": 0.64, "Vzz_axis": "at 67° to the line to its nearest atom, an H", "isotope": "25Mg", "quadrupole_coupling_size_MHz": 6.55, "highest_NQR_line_MHz": 1.84}, "Mo1": {"Vzz_1e21_V_per_m2": -0.78, "asymmetry": 0.0, "isotope": "95Mo", "quadrupole_coupling_size_MHz": 0.415, "highest_NQR_line_MHz": 0.125}, "Mo2": {"Vzz_1e21_V_per_m2": 2.93, "asymmetry": 0.0, "isotope": "95Mo", "quadrupole_coupling_size_MHz": 1.56, "highest_NQR_line_MHz": 0.467}, "H1": {"Vzz_1e21_V_per_m2": 0.74, "asymmetry": 0.2, "isotope": "2H", "quadrupole_coupling_size_MHz": 0.051, "highest_NQR_line_MHz": 0.041}, "H2": {"Vzz_1e21_V_per_m2": 0.92, "asymmetry": 0.2, "isotope": "2H", "quadrupole_coupling_size_MHz": 0.064, "highest_NQR_line_MHz": 0.051}}}, "structure": {"cell": {"a": 8.248, "c": 9.653}, "sites": [["Mg", "18f", 0.045, 0.2541, 0.2086], ["Mo", "3a", 0, 0, 0], ["Mo", "3b", 0, 0, 0.5], ["H", "18f", 0.0296, 0.2094, 0.408], ["H", "18f", 0.0388, 0.2016, 0.8955]], "relaxed_in": "r²SCAN", "starting_structure": "a calculated one from the Alexandria database"}, "ground_state": {"method": "r²SCAN", "program": "dft", "energy_above_hull_meV_per_atom": 62, "magnetic_order": "none"}, "run_times": {"this_property": ["r²SCAN single point with electric field gradients (20 atoms, 250 k-points): 7 s on 16 vCPUs (Intel Xeon)."]}}